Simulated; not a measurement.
{"formula": "Pd17Se15", "space_group": "Pm-3m", "property": "orbital make-up of the electronic states", "method": {"name": "r²SCAN, with Löwdin's projections of the states", "program": "our DFT code", "known_error": "In our tests on 61 crystals, our DFT code and VASP agreed within 0.05 eV on a centre and 1 point on a share nine times in ten, but another choice of orbitals often changes a share by 10 to 60% of itself, and typically moves a centre by 0.1 eV, or by 0.3 for an early metal's d and 0.7 for a metal's p."}, "notes": ["Our DFT code projects the states on free atoms' orbitals, made orthogonal by Löwdin's method, and our own script averages over energy, so counts and shares are approximate.", "A shell's centre is the mean energy of the middle 80% of its filled states, over all its element's atoms, and its marks are the means around their 10% and 90% points. Its count includes its share of the bonds, so a formally empty shell has one too.", "Energies are from the Fermi level, and states are counted down to −12 eV, or −17 for Se 4p. A shell may have gaps between its marks, so its centre is a mean and needn't be a level. Weight in a distant band can pull a mark far out, and the centre too.", "Densities of states are of both spins, and are converged to about 5%, except beside narrow peaks and in dips. Those at the Fermi level are averaged over about 0.1 eV, so beside a steep edge they take in its tail.", "The rest of the states lies in shells that aren't named, such as most elements' outer s, or in no orbital, as between the atoms. Most metals' empty p shells aren't projected on, so their neighbours' counts and shares take in part of that weight.", "These states are calculated without spin–orbit coupling, which would split Se 4p."], "values": {"filled_shells": {"Pd 4d": {"electrons_per_atom": 9.1, "centre_eV": -2.91, "lower_mark_eV": -5.3, "upper_mark_eV": -1.2}, "Se 4p": {"electrons_per_atom": 4.3, "centre_eV": -4.16, "lower_mark_eV": -6.3, "upper_mark_eV": -1.0}}, "states_at_the_fermi_level_per_eV_per_atom": 0.43, "mean_states_per_eV_per_atom_in_ranges_from_the_fermi_level": {"−1.5 to 0 eV": 0.69, "−0.3 to 0 eV": 0.57, "0 to 0.3 eV": 0.39, "0 to 1.5 eV": 0.39}, "shares_at_the_fermi_level_percent": {"Pd 4d": 49, "Se 4p": 40, "the rest": 11}, "states_at_the_fermi_level_per_eV_per_atom_of_its_element": {"Pd 4d": 0.39, "Se 4p": 0.37}}, "structure": {"cell": {"a": 10.695}, "sites": [["Pd", "1a", 0, 0, 0], ["Pd", "3c", 0, 0.5, 0.5], ["Pd", "6f", 0.2598, 0.5, 0.5], ["Pd", "24m", 0.1486, 0.1486, 0.3499], ["Se", "6e", 0.2414, 0, 0], ["Se", "12i", 0, 0.3306, 0.3306], ["Se", "12j", 0.5, 0.2699, 0.2699]], "relaxed_in": "r²SCAN", "starting_structure": "a measured one from the Crystallography Open Database"}, "ground_state": {"method": "r²SCAN", "program": "our DFT code", "energy_above_hull_meV_per_atom": 0, "magnetic_order": "none"}, "notes_on_the_results": {"notes": ["Within 1.5 eV of the Fermi level the density of states, per eV and atom and averaged over about 0.1 eV, is highest (1.13) at −1.15 eV. Within 1.5 eV of the Fermi level it is lowest (0.29) at +0.55 eV."]}, "run_times": {"this_property": ["Our DFT code, r²SCAN single point with density of states (64 atoms, 4×4×4 k-mesh, 6×6×6 k-mesh for the density of states): 5.8 min on 16 vCPUs (AMD EPYC)."]}}